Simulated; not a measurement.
{"formula": "BaAu3Ge", "space_group": "P4/nmm", "property": "dilute substitutional solute", "of": {"solute": "P"}, "method": {"name": "r²SCAN supercell, relaxed in a fixed cell and corrected for its strain", "program": "dft", "known_error": "In pure non-magnetic metals, plain r²SCAN missed 22 measured heats of solution by 0.13 eV on average and up to 0.5, 32 changes of volume by 0.6 Å³ and up to 3.8, with transition metals' the worst, and 18 bindings with a vacancy by 0.07 eV and up to 0.2, and all three heats at saturation were 0.3 to 0.7 eV too high; no compound was checked."}, "notes": ["One atom of P took the place of one of Au or Ge or Ba in a supercell of 60 atoms that repeats every 10.8 Å, and the atoms were relaxed in the fixed cell. Each of four unlike sites was calculated.", "An element's sites are numbered in the order in which the structure lists them.", "The values leave out spin–orbit coupling."], "values": {"replaces": "Au", "site": ["Au", "2c", 0.25, 0.25, 0.1764], "heat_of_solution_from_its_element_eV": -0.3, "chemical_potential_of_the_replaced_atom_for_that_heat_from_its_element_eV": -0.32, "heat_of_solution_at_saturation_eV": 0.34, "change_of_volume_Å3_per_solute_atom": -4.5}, "structure": {"origin_choice": 2, "cell": {"a": 6.538, "c": 5.498}, "sites": [["Ba", "2a", 0.75, 0.25, 0], ["Au", "2c", 0.25, 0.25, 0.1764], ["Au", "4e", 0, 0, 0.5], ["Ge", "2c", 0.25, 0.25, 0.7145]], "relaxed_in": "r²SCAN", "starting_structure": "a calculated one from the Materials Cloud three-dimensional crystals database, as copied in the data set Massive Atomic Diversity"}, "ground_state": {"method": "r²SCAN", "program": "dft", "energy_above_hull_meV_per_atom": 0, "magnetic_order": "none"}, "notes_on_the_results": {"notes": ["Its heat of solution on Au1 is −0.30 eV, counted from black P (space group Cmce; measured enthalpies usually start from red P or else from white P, which lies higher), so dissolving it gives off heat. That is for the growth of the host that favours the solute most, with a chemical potential, counted from the element at 0 K, of −0.32 eV for Au, in equilibrium with solid BaAu₂ from the Materials Project and solid Ba₂AuGe₃ from OQMD. The heat would be −0.27 eV on Ge, −0.03 eV on Au2 and 0.91 eV on Ba, in the growth that favours each. So those differences needn't be site preferences. The P prefers the site of Au1 to that of Ge by 0.19 eV where the host is grown poorest in Au, the site of Ge to that of Au1 by 0.13 eV where it is poorest in Ge, and the site of Ge to that of Au1 by 0.02 eV where it is poorest in Ba. At saturation the heat on Au1 is 0.34 eV, with chemical potentials, counted from the elements at 0 K, of −0.43 eV for P and −0.11 eV for Au, in equilibrium with elemental Ge, solid AuGeP from our own calculations and solid BaAuP from the Materials Project. That heat depends on how stable solid AuGeP really is, for which only a predicted structure was used. The higher the heat at saturation, the less dissolves.", "With the P on Au1, relaxing moves the nearest atoms: 2 Ge by 0.03 to 0.15 Å outwards; 4 Au by 0.07 Å inwards. The P ends 0.15 Å off the site, and as nearest neighbours has 2 Ge at 2.42 to 3.26 Å and 4 Au at 2.94 Å. By the cell's stress and the host's bulk modulus, each atom of P would shrink the crystal by 4.5 Å³, or 19% of a mean atom's volume. One Ge lies 8.0 Å away, about as far as the supercell reaches, yet its bond to one Au, which is 5.5 Å from the defect, goes from 2.96 to 2.80 Å. So the distortion may be that of the defect and its copies together, and a lone one's may differ. This state has no moments, and no run started with one on the solute.", "On Ge the P would change the volume by −4.9 Å³, and has 6 Au at 2.41 to 3.24 Å. On Au2 it would change the volume by +9.8 Å³, ends 1.01 Å off the site, and has 1 Ge at 2.36 Å and 2 Au at 2.42 to 2.50 Å. On Ba it would change the volume by +5.0 Å³, ends 1.82 Å off the site, and has 1 Ge at 2.37 Å and 3 Au at 2.43 to 2.53 Å.", "No site between the atoms was calculated. Each cell was relaxed again after the P had been pushed 0.3 Å off its place, so that no symmetry could hold it. That lowered the cell's energy by 0.25 eV for the lone P on Au2, and the results above are for that form. A lower form may still have been missed. Zero-point motion and the entropy of vibrations are left out."]}, "run_times": {"this_property": ["Choice of a supercell: 3 s on 16 vCPUs (AMD EPYC).", "r²SCAN single point, 11 runs: from 57 s (10 atoms, 720 k-points) to 6.2 min (60 atoms, 120 k-points) on 16 vCPUs (AMD EPYC), summing to 37 min.", "r²SCAN relaxation in a fixed cell, 13 runs (60 atoms, 12 k-points): from 50 s (4 steps) to 2.5 min (9 steps) on 16 vCPUs (AMD EPYC), summing to 19 min.", "Together these used 15 vCPU-hours.", "Its runs, timed or not, include those on the perfect crystal, but not any shared ones behind its elements' energies and its competing phases."]}}